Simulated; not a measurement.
{"formula": "Hg2GeSiP4", "space_group": "I-4", "property": "Seebeck coefficient against doping and temperature", "of": {"carriers": "electrons"}, "method": {"name": "Boltzmann equation at a constant relaxation time, on r²SCAN's bands with spin–orbit coupling", "program": "The DFT code and BoltzTraP2 26.3.1", "known_error": "In our tests on 18 doped crystals with gaps under 1 eV in r²SCAN, it missed 76 measured coefficients by 24 μV/K in the median, and nine in ten by under 100."}, "notes": ["BoltzTraP2 interpolated the bands from 369 k-points that symmetry leaves distinct, and misses further points near the edges by about 2 meV.", "Each mass is that of one parabolic band with as many electrons and the same conductivity or Seebeck coefficient.", "The values without an axis are for grains of all orientations side by side.", "While one sign of carrier conducts, the coefficient depends on how the relaxation time changes with energy, and not on its length. The second set of values has scattering in proportion to the density of states, which in doped crystals missed measurements by more, nearly always falling short, and sometimes had the wrong sign.", "Doping only moves the Fermi level in the static crystal's bands, which is crude at 10²¹ per cm³. Phonon drag and polarons are left out, and whether the crystal can be so doped or so heated isn't calculated."], "caution": "Some of these results are doubtful; see the notes after them.", "values": {"net_doping_per_cm3": [1e+18, 1e+19, 1e+20, 1e+21], "seebeck_coefficient_microvolt_per_K": {"300 K": [-273, -154, -63, null], "600 K": [-438, -260, -122, null], "900 K": [-525, -338, -176, -86]}, "seebeck_coefficient_with_scattering_by_density_of_states_microvolt_per_K": {"300 K": [-145, -18, -19, null], "600 K": [-280, -109, -39, null], "900 K": [-372, -187, -64, 18]}, "seebeck_coefficient_by_axis_microvolt_per_K": {"a": {"300 K": [-274, -156, -65, null], "600 K": [-443, -264, -126, null], "900 K": [-531, -343, -180, -86]}, "c": {"300 K": [-270, -150, -58, null], "600 K": [-430, -251, -113, null], "900 K": [-513, -326, -165, -87]}}, "conductivity_over_relaxation_time_1e18_per_ohm_m_s": {"300 K": [0.22, 1.7, 12, null], "600 K": [0.16, 1.5, 11, null], "900 K": [0.13, 1.2, 10, 62]}, "conductivity_over_relaxation_time_by_axis_1e18_per_ohm_m_s": {"a": {"300 K": [0.22, 1.7, 13, null], "600 K": [0.16, 1.5, 12, null], "900 K": [0.13, 1.2, 11, 68]}, "c": {"300 K": [0.23, 1.8, 11, null], "600 K": [0.16, 1.4, 11, null], "900 K": [0.12, 1.1, 9.3, 51]}}, "undoped_seebeck_coefficient_microvolt_per_K": {"600 K": -437, "900 K": -303}, "undoped_seebeck_coefficient_with_scattering_by_density_of_states_microvolt_per_K": {"600 K": -752, "900 K": -510}, "undoped_seebeck_coefficient_by_axis_microvolt_per_K": {"a": {"600 K": -486, "900 K": -331}, "c": {"600 K": -347, "900 K": -246}}, "undoped_conductivity_over_relaxation_time_1e18_per_ohm_m_s": {"600 K": 0.00023, "900 K": 0.013}, "undoped_conductivity_over_relaxation_time_by_axis_1e18_per_ohm_m_s": {"a": {"600 K": 0.00022, "900 K": 0.013}, "c": {"600 K": 0.00024, "900 K": 0.013}}, "undoped_carriers_of_each_sign_per_cm3": {"600 K": 1100000000000000.0, "900 K": 7.8e+16}, "fermi_level_above_the_conduction_band_bottom_eV": {"300 K": [0.01, 0.09, 0.23, null], "600 K": [-0.1, 0.03, 0.21, null], "900 K": [-0.23, -0.05, 0.17, 0.5]}, "conductivity_mass_in_electron_masses": {"300 K": [0.13, 0.16, 0.23, null], "600 K": [0.18, 0.19, 0.25, null], "900 K": [0.23, 0.23, 0.27, 0.45]}, "seebeck_mass_in_electron_masses": {"300 K": [0.18, 0.29, 0.46, null], "600 K": [0.33, 0.37, 0.5, null], "900 K": [0.44, 0.46, 0.56, 1.0]}, "highest_power_factor_over_relaxation_time_1e10_W_per_m_K2_s": {"300 K": 5.1, "600 K": 22, "900 K": 46}, "doping_at_that_power_factor_per_cm3": {"300 K": 4e+19, "600 K": 8e+20, "900 K": 1e+21}, "seebeck_coefficient_at_that_power_factor_microvolt_per_K": {"300 K": -95, "600 K": -62, "900 K": -86}, "with_a_coefficient_of_at_least_100_microvolt_per_K": {"highest_power_factor_over_relaxation_time_1e10_W_per_m_K2_s": {"300 K": 5.1, "600 K": 18, "900 K": 42}, "doping_at_that_power_factor_per_cm3": {"300 K": 3e+19, "600 K": 2e+20, "900 K": 6e+20}, "seebeck_coefficient_at_that_power_factor_microvolt_per_K": {"300 K": -101, "600 K": -100, "900 K": -101}}, "gap_of_these_bands_eV": 0.99}, "structure": {"cell": {"a": 5.691, "c": 10.748}, "sites": [["Hg", "2a", 0, 0, 0], ["Hg", "2c", 0, 0.5, 0.25], ["Ge", "2b", 0, 0, 0.5], ["Si", "2d", 0, 0.5, 0.75], ["P", "8g", 0.2124, 0.2562, 0.628]], "relaxed_in": "r²SCAN", "starting_structure": "a calculated one from the Open Quantum Materials Database"}, "ground_state": {"method": "r²SCAN", "program": "dft", "energy_above_hull_meV_per_atom": 4, "magnetic_order": "none"}, "notes_on_the_results": {"notes": ["The bands have a gap of 0.99 eV, against a gap of 0.99 eV without spin–orbit coupling.", "Within 0.3 eV of their bottom, the conduction bands have minima at Γ (one valley) and at the zone-boundary point k = (0.5, 0.5, 0) (2 valleys, 0.08 eV higher). Here k is in the reciprocal axes of the conventional cell. Valleys with a barrier of under 15 meV between them count as one.", "The undoped values hang on the gap, and the coefficient above all on the assumption that electrons and holes have the same relaxation time. At 600 and 900 K they hold only for a perfect crystal, since a real one's defects can outnumber so few carriers. At 300 K the gap is too wide for the sums to give them.", "A null Seebeck coefficient at one doping is where the Fermi level would lie over 0.5 eV beyond the gap, which wasn't calculated.", "The highest power factor is sought among the dopings of 10¹⁷ to 10²¹ per cm³ that give the coefficient the carriers' own sign, and leave the Fermi level within 0.5 eV of the gap. At 600 and 900 K it is still rising at one of those limits. At 300, 600 and 900 K its coefficient is under 100 μV/K in size, so the carriers' own conduction of heat would leave a poor thermoelectric.", "The remaining notes are on the crystal's structure and ground state.", "Without spin–orbit coupling, a narrow gap in r²SCAN of a compound of Sb, Te, Hg or Tl can be too wide as well as too narrow."]}, "run_times": {"this_property": ["r²SCAN+SOC single point with band energies, 4 runs (8 atoms, 5×5×5 k-mesh): from 12 s (bands at 39 k-points) to 35 s (bands at 183 k-points) on 16 vCPUs (AMD EPYC), summing to 90 s.", "BoltzTraP2, band interpolation and Boltzmann transport (8 atoms, 14 bands, 369 irreducible k-points): 22 s on 4 vCPUs (AMD EPYC).", "BoltzTraP2, band interpolation and search for valleys (8 atoms, 14 bands, 369 irreducible k-points): 18 s on 4 vCPUs (AMD EPYC).", "Together these used 27 vCPU-minutes."]}}